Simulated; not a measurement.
{"formula": "MgCu9In2", "space_group": "R-3m", "property": "plasma frequency and Fermi velocity", "method": {"name": "r²SCAN", "program": "The DFT code and BoltzTraP2 26.3.1", "known_error": "In our tests on 28 metals, its plasma frequencies missed the measured ones by 13% in the median and were mostly too high, most of all in the magnets Fe and FeSn, at 1.7 and 2.6 times the measured."}, "notes": ["BoltzTraP2 interpolated the bands from 2480 irreducible k-points. The sums over the Fermi surface are at 300 K, without spin–orbit coupling. The plasma frequency is Drude's, unscreened. All electrons are taken to have one mean free path λ, which isn't calculated. Correlations that make electrons heavier are left out."], "structure": {"cell": {"a": 4.951, "c": 23.952}, "sites": [["Mg", "3a", 0, 0, 0], ["Cu", "3b", 0, 0, 0.5], ["Cu", "6c", 0, 0, 0.3335], ["Cu", "18h", 0.1654, 0.8346, 0.2501], ["In", "6c", 0, 0, 0.1396]], "relaxed_in": "r²SCAN", "starting_structure": "a calculated one from the Alexandria database"}, "values": {"plasma_frequency_eV": 6.54, "rms_fermi_velocity_1e5_m_per_s": 8.09, "resistivity_times_mean_free_path_1e-16_ohm_m2": 10.2, "lowest_plasma_frequency_eV": 6.13, "highest_plasma_frequency_eV": 7.28, "resistivity_times_mean_free_path_along_best_axis_1e-16_ohm_m2": 8.28, "resistivity_times_mean_free_path_along_worst_axis_1e-16_ohm_m2": 11.5}, "ground_state": {"method": "r²SCAN", "program": "dft", "energy_above_hull_meV_per_atom": 57, "magnetic_order": "none"}, "notes_on_the_results": {"notes": ["The plasma frequency is 6.13 eV in the ab plane and 7.28 along c, with a root mean square of 6.54. On their own k-mesh, these sums have 0.35 states per eV and atom at the Fermi level.", "The resistivity times λ is 11.5 × 10⁻¹⁶ Ω m² in the ab plane and 8.28 along c, with a harmonic mean of 10.2."]}, "run_times": {"this_property": ["r²SCAN single point with band energies (12 atoms, 256 k-points, bands at 58 k-points): 35 s on 4 vCPUs (Intel Xeon).", "r²SCAN single point with band energies, 12 runs (12 atoms, 256 k-points): from 9 s (bands at 132 k-points) to 37 s (bands at 620 k-points) on 16 vCPUs (Intel Xeon), summing to 4.6 min.", "BoltzTraP2, band interpolation and Boltzmann transport, 5 runs (12 atoms, 7 bands): from 15 s (58 irreducible k-points) to 45 s (2,480 irreducible k-points) on 4 vCPUs (Intel Xeon), summing to 1.9 min.", "Together these used 83 vCPU-minutes."]}}